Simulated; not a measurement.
{"formula": "BaNiO3", "space_group": "P6_3/mmc", "property": "point defect", "of": {"defect": "interstitial H"}, "method": {"name": "DD-RSH-CAM supercell at one k-point, with the atoms held where r²SCAN left them after a search in PBEsol, and corrected for its size", "program": "VASP 6.6.1, with our DFT code for the band gap and the permittivities, and pydefect 0.10.1 for the correction", "known_error": "This sort of defect wasn't checked systematically, but donors' levels deeper than 0.1 eV were 0.4 eV from measured ones on average, and anion vacancies' 0.2 eV."}, "notes": ["Charges from +1 to −1 were calculated, in a supercell of 60 atoms whose images lie 9.6 Å apart. There, at one mean-value k-point, away from Γ, VASP relaxed 13 defect structures with PBEsol, and then, with r²SCAN, the best at each charge that the defect held. A relaxation stops, often at its first step in the second functional, once it is predicted to gain under 4 meV more in the first or 8 meV in the second, and that gain is counted. One that runs out of steps may have up to 50 meV left. The size correction (after Kumagai and Oba) uses a static permittivity of 12 to 103 by axis.", "VASP then ran DD-RSH-CAM on three of the defect's structures and on the perfect cell, with the atoms held. Those are the states that were stable in r²SCAN or might become so, and the hybrid hasn't tested any other charge. The valence-band top is the perfect cell's highest level, moved by r²SCAN's step from its k-point to the true top, and the gap of 4.3 eV is DD-RSH-CAM's by our DFT code. DD-RSH-CAM's share of exact exchange falls from 100% at short range to 18% at long range, which is the inverse of the crystal's electronic permittivity, and is half way between at 0.3 Å. Where a band edge is made of d levels whose shell isn't full, DD-RSH-CAM's gap can be far too wide: by 1 to 3 eV in the monoxides from MnO to NiO (Liu et al., 2020, J. Phys.: Condens. Matter 32, 015502). In our tests it is 0.7 eV too wide in TiO₂, whose shell is empty, and in LiCoO₂, whose cobalt has no moment, it is 6.5 eV where HSE06 gives 4.2.", "Each charge's spin was chosen at a k-point that splits degenerate levels, and in PBEsol unless another came close there, so a higher one may be the true one. Only its likeliest places were calculated, so a lower one may have been missed. Only the nearest neighbours are listed, so longer bonds may be left out. The host's Ni may turn high-spin beside a defect, which wasn't sought, so lower states may have been missed.", "The remaining notes are on the crystal's structure and ground state.", "The gap in r²SCAN is typically 20 to 30% too narrow, by our tests."], "caution": "Some of these results are doubtful; see the notes after them.", "structure": {"cell": {"a": 5.65, "c": 4.779}, "sites": [["Ba", "2c", "1/3", "2/3", 0.25], ["Ni", "2a", 0, 0, 0], ["O", "6h", 0.8533, 0.7066, 0.25]], "relaxed_in": "r²SCAN", "starting_structure": "a calculated one from the Materials Project"}, "values": {"host_band_gap_eV": 4.32, "stable_charges": null, "transition_levels": [{"charges": "0/-1", "above_valence_band_eV": null, "below_conduction_band_eV": null}]}, "ground_state": {"method": "r²SCAN", "program": "our DFT code", "energy_above_hull_meV_per_atom": 0, "magnetic_order": "none"}, "notes_on_the_results": {"notes": ["As the Fermi level rises through the gap, the defect's charge seems to go from 0 to −1. (0/−1) isn't settled, and came out 1.49 eV above the valence-band top and 2.83 eV below the conduction-band bottom. No positive state was found to be stable in the gap.", "Counting from the valence-band top, the study from r²SCAN's energies, in HSE06's gap of 3.3 eV, has (+1/0) at 2.41 eV; (0/−1) at 2.42 eV. That puts (+1/0) 0.84 eV and (0/−1) 0.83 eV below HSE06's conduction-band bottom.", "At a charge of 0, with one unpaired electron, it has 1 O at 0.96 Å. At a charge of −1, with two unpaired electrons, it has 1 O at 0.96 Å.", "At a charge of 0, DD-RSH-CAM leaves a force of 2.3 eV/Å, net of any in the perfect cell, on an atom, so that state might gain up to some tenths of an eV by relaxing.", "At a charge of 0 and −1 the host's own atoms have taken moments in the hybrid, which the runs without spin lack. That can make it far too stable, so these levels and energies can't be trusted.", "The remaining notes are on the crystal's structure and ground state.", "The crystal's relaxation began in space group P6_3mc with 10 atoms in the primitive cell, and ended within 0.03 Å of the higher symmetry of space group P6_3/mmc."]}, "run_times": {"this_property": ["Our DFT code, r²SCAN DFPT permittivity and Born charges with their ground state (10 atoms, 150 k-points, further k-points of its own for the field's response): 8 s on 16 vCPUs (AMD EPYC).", "Our DFT code, RPA@r²SCAN dielectric matrix at one q-point with its ground state (10 atoms, 2×2×2 k-mesh, 1,186 empty bands, 150 eV screening cutoff): 16 s on 16 vCPUs (AMD EPYC).", "Our DFT code, DD-RSH-CAM single point (10 atoms, 80 k-points): 19 s on 16 vCPUs (AMD EPYC).", "Our DFT code, DD-RSH-CAM's screened stand-in single point with band energies, 2 runs (10 atoms, 80 k-points): 29 s (bands at 1 k-point) and 33 s (bands at 2 k-points) on 16 vCPUs (AMD EPYC).", "Our DFT code, r²SCAN single point (10 atoms, 80 k-points): 7 s on 4 vCPUs (AMD EPYC).", "Our DFT code, HSE06 single point with band energies (10 atoms, 80 k-points, bands at 2 k-points): 26 s on 16 vCPUs (AMD EPYC).", "Our DFT code, r²SCAN single point with band energies (10 atoms, 150 k-points, bands at 4 k-points): 11 s on 4 vCPUs (AMD EPYC).", "Our DFT code, r²SCAN DFPT Γ-point phonons, permittivity and Born charges with their ground state (10 atoms, 150 k-points, further k-points of its own for the field's response): 18 s on 16 vCPUs (AMD EPYC).", "Our DFT code, r²SCAN DFPT Γ-point phonons with their ground state (10 atoms, 576 k-points): 32 s on 16 vCPUs (AMD EPYC).", "pydefect, finite-size charge corrections, 16 runs: 2 to 3 s each on 4 vCPUs, summing to 39 s.", "Its runs, timed or not, include those on the perfect crystal, and the semilocal search for the defect's structures."]}}